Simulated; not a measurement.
{"formula": "HfIrPt", "space_group": "Cmcm", "property": "relaxed structure and formation energy", "method": {"name": "r²SCAN", "program": "our DFT code", "known_error": "On alloys and other crystals with few anions or none in our tests, it missed measured formation enthalpies by 0.05 eV per atom and volumes by 1.5% on average. Its competing phases and elements may have used any of our builds. Put on one zero, their energies agreed within 0.13 meV per atom in nine of ten, but about one magnetic run in fifty ended in another state."}, "notes": ["A learned potential took the relaxation's first steps, and DFT finished it. No distortion of lower symmetry was looked for, except any that an order of spins or orbitals brings, so the crystal may be unstable against one.", "The values with spin–orbit coupling rest on a further run, with no atom moved. All the others leave it out. In our tests on six compounds, our DFT code and VASP differed by 0.01 eV per atom on average in the coupling's effect on the formation energy.", "The hull is built from a list of measured and predicted phases of these elements, in the same method. Most of those were relaxed by a learned potential and then loosely by DFT, which in a few left the potential's cell as it was.", "In our tests the cohesive energies of 22 transition metals missed by 0.4 eV per atom on average, and a compound carries its elements' errors in proportion.", "The states at the Fermi level are averaged over about 0.1 eV.", "The formation energy is relative to hcp Hf, fcc Ir and fcc Pt.", "Our list of phases has no other structure of this formula, so none was compared."], "structure": {"cell": {"a": 4.387, "b": 8.403, "c": 5.47}, "sites": [["Hf", "4c", 0, 0.3039, 0.25], ["Ir", "4a", 0, 0, 0], ["Pt", "4c", 0, 0.6175, 0.25]], "relaxed_in": "r²SCAN", "before_relaxation": {"source": "a calculated one from the Alexandria database", "space_group": "Cmcm", "cell": {"a": 4.408, "b": 8.42, "c": 5.518}, "sites": [["Hf", "4c", 0, 0.3041, 0.25], ["Ir", "4a", 0, 0, 0], ["Pt", "4c", 0, 0.6185, 0.25]]}}, "values": {"formation_energy_eV_per_atom": -0.954, "energy_above_hull_meV_per_atom": 98, "cohesive_energy_eV_per_atom": 7.34, "band_gap_eV": 0.0, "states_at_fermi_level_per_eV_per_atom": 0.42, "unenhanced_sommerfeld_coefficient_mJ_per_K2_per_mol_of_atoms": 0.98, "density_g_per_cm3": 18.64, "volume_Å3_per_atom": 16.8, "magnetic_order": "none", "formation_energy_with_spin_orbit_eV_per_atom": -0.942, "band_gap_with_spin_orbit_eV": 0.0, "states_at_fermi_level_with_spin_orbit_per_eV_per_atom": 0.46, "dimensions_of_bonding": 3, "is_polar": false, "nearest_neighbours_Å": {"Hf–Pt": 2.63, "Ir–Ir": 2.74}, "neighbours": {"Hf": "5 Pt (1 at 2.63, 2 at 2.70 and 2 at 2.81 Å), 6 Ir (2 at 2.90 and 4 at 3.07 Å) and 4 Hf at 3.62 Å", "Ir": "2 Ir at 2.74 Å, 4 Pt at 2.77 Å and 6 Hf (2 at 2.90 and 4 at 3.07 Å)", "Pt": "5 Hf (1 at 2.63, 2 at 2.70 and 2 at 2.81 Å) and 4 Ir at 2.77 Å"}, "shortest_distances_of_other_pairs_Å": {"Pt–Pt": 3.37}, "lowest_mixture_of_other_formulas": [{"formula": "HfPt3", "space_group": "P6_3/mmc", "share_of_atoms": 0.444, "formation_energy_eV_per_atom": -1.15, "structure_is_from": "the Materials Project"}, {"formula": "HfIr2", "space_group": "I4_1/amd", "share_of_atoms": 0.333, "formation_energy_eV_per_atom": -0.923, "structure_is_from": "OQMD"}, {"formula": "HfIr", "space_group": "Cmcm", "share_of_atoms": 0.222, "formation_energy_eV_per_atom": -1.053, "structure_is_by_analogy": true}], "energy_above_that_mixture_meV_per_atom": 98}, "notes_on_the_results": {"notes": ["No lower state came from starting with parallel spins."]}, "run_times": {"relaxation_and_ground_state": ["The learned potential PET-MAD, first guess at the structure, which DFT may not use (6 atoms): 12 s on 4 vCPUs (AMD EPYC).", "Our DFT code, r²SCAN single point, 5 runs (6 atoms): from 9 s (384 k-points, light settings) to 21 s (1,089 k-points) on 4 vCPUs (Intel Xeon), summing to 79 s.", "Our DFT code, r²SCAN relaxation (6 atoms, 480 k-points, 7 steps): 16 s on 16 vCPUs (Intel Xeon).", "Our DFT code, r²SCAN single point with band energies (6 atoms, 480 k-points, bands at 333 k-points): 13 s on 16 vCPUs (Intel Xeon).", "Our DFT code, r²SCAN single point with density of states (6 atoms, 256 k-points, 2,048-point k-mesh for the density of states): 19 s on 4 vCPUs (Intel Xeon).", "Our DFT code, r²SCAN+SOC single point with density of states (6 atoms, 256 k-points, 2,048-point k-mesh for the density of states): 38 s on 16 vCPUs (Intel Xeon).", "Together these used 25 vCPU-minutes."]}}